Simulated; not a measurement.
{"formula": "La6FeSn2S14", "space_group": "P3", "property": "relaxed structure and formation energy", "method": {"name": "r²SCAN", "program": "dft", "known_error": "On compounds other than oxides and halides in our tests, it missed measured formation enthalpies by 0.06 eV per atom and volumes by 1.6% on average. Its competing phases and elements may have used one too. Put on one zero, their energies agreed within 0.13 meV per atom in nine of ten, but about one magnetic run in fifty ended in another state."}, "notes": ["The values with spin–orbit coupling rest on a further run, with no atom moved and the spins started along c. All the others leave it out.", "The hull is built from a list of measured and predicted phases of these elements, in the same method. Most of those were relaxed by a learned potential and then loosely by DFT, which in a few left the potential's cell as it was.", "In our tests the cohesive energies of 22 transition metals missed by 0.4 eV per atom on average, and a compound carries its elements' errors in proportion.", "A label such as La1 counts that element's sites, in the structure's order.", "Our list of phases has no other structure of this formula, so none was compared.", "r²SCAN can choose the wrong magnetic order, or give one to a crystal that really has none."], "caution": "Some of these results are doubtful; see the notes after them.", "values": {"formation_energy_eV_per_atom": -1.835, "energy_above_hull_meV_per_atom": 1, "cohesive_energy_eV_per_atom": 5.15, "band_gap_eV": 0.85, "gap_is_direct": false, "least_direct_gap_eV": 0.99, "density_g_per_cm3": 4.67, "volume_Å3_per_atom": 24.36, "magnetic_order": "ferromagnetic", "kind_of_order_is_decided_in_this_method": false, "net_moment_μB_per_formula_unit": 4.0, "formation_energy_with_spin_orbit_eV_per_atom": -1.834, "band_gap_with_spin_orbit_eV": 0.85, "dimensions_of_bonding": 3, "is_polar": true, "nearest_neighbours_Å": {"Sn–S": 2.35, "Fe–S": 2.59, "La–S": 2.83}, "neighbours": {"La1": "8 S at 2.83 to 3.27 Å", "La2": "8 S at 2.84 to 3.48 Å and 1 Fe at 3.49 Å", "Fe": "6 S (3 at 2.59 and 3 at 2.60 Å) and 3 La at 3.49 Å [FeS₆ octahedron, angles 86 to 94°]", "Sn1 and Sn2": "4 S at 2.35 to 2.40 Å [SnS₄ tetrahedron, angles 104 to 115°]", "S1, S2, S4 and S6": "1 Sn at 2.35 to 2.40 Å and 3 La at 2.96 to 3.12 Å", "S3": "1 Fe at 2.60 Å and 4 La at 2.84 to 3.27 Å", "S5": "1 Fe at 2.59 Å and 4 La (3 at 2.83 to 2.94 and 1 at 3.48 Å)"}, "shortest_distances_of_other_pairs_Å": {"La–Sn": 3.81}, "lowest_mixture_of_other_formulas": [{"formula": "La2SnS5", "space_group": "Pbam", "share_of_atoms": 0.696, "formation_energy_eV_per_atom": -1.784, "structure_is_from": "the Materials Project"}, {"formula": "La2S3", "space_group": "Pnma", "share_of_atoms": 0.217, "formation_energy_eV_per_atom": -2.517, "structure_is_from": "the Materials Project"}, {"formula": "FeS", "space_group": "P4/nmm", "share_of_atoms": 0.087, "formation_energy_eV_per_atom": -0.55, "structure_is_from": "the Materials Project"}], "energy_above_that_mixture_meV_per_atom": 1}, "measured": ["Measured on La3Fe0.5SnS7 (alloy, hexagonal, P63): density 4.752 g/cm³ (calculated from lattice parameters)."], "structure": {"cell": {"a": 10.328, "c": 6.065}, "sites": [["La", "3d", 0.1347, 0.3548, 0], ["La", "3d", 0.3567, 0.2232, 0.5001], ["Fe", "1a", 0, 0, 0.2815], ["Sn", "1b", "1/3", "2/3", 0.4216], ["Sn", "1c", "2/3", "1/3", 0.927], ["S", "1b", "1/3", "2/3", 0.8097], ["S", "1c", "2/3", "1/3", 0.3145], ["S", "3d", 0.0914, 0.2419, 0.5124], ["S", "3d", 0.0912, 0.5741, 0.2573], ["S", "3d", 0.2408, 0.1472, 0.0477], ["S", "3d", 0.5145, 0.0913, 0.7628]], "relaxed_in": "r²SCAN", "before_relaxation": {"source": "a guess, made by putting other elements into a known structure and scaling its cell", "space_group": "P3", "cell": {"a": 10.47, "c": 5.867}, "sites": [["La", "3d", 0.1198, 0.3532, 0], ["La", "3d", 0.3567, 0.2334, 0.4993], ["Fe", "1a", 0, 0, 0.2637], ["Sn", "1b", "1/3", "2/3", 0.414], ["Sn", "1c", "2/3", "1/3", 0.9157], ["S", "1b", "1/3", "2/3", 0.7784], ["S", "1c", "2/3", "1/3", 0.2797], ["S", "3d", 0.0769, 0.2364, 0.4968], ["S", "3d", 0.116, 0.5929, 0.2742], ["S", "3d", 0.2407, 0.1577, 0.0243], ["S", "3d", 0.5254, 0.1156, 0.7753]]}}, "notes_on_the_results": {"notes": ["DFT reaches this structure both by itself and after a learned potential has taken the relaxation's first steps. No distortion of lower symmetry was looked for, except any that an order of spins or orbitals brings, so the crystal may be unstable against one.", "Another state ties with parallel spins, which are shown by convention.", "The lowest orders that were compared lie within 1 meV per magnetic atom of each other, so in this method the crystal would order only below about 10 K, if at all, unless other pairs of spins couple more strongly.", "Through its 8 S, each La shares faces with 2 La and 1 Fe, edges with 4 La and 1 Sn, and corners with 6 La, 1 Fe and 2 Sn. Through its 6 S, Fe shares faces with 6 La, and corners with 6 La. Through its 4 S, each Sn shares edges with 3 La, and corners with 6 La.", "The formation energy is relative to double hcp La, ferromagnetic bcc Fe, grey Sn and orthorhombic S₈.", "The magnetic order is undecided, since the lowest states are too close to rank with confidence.", "A distortion to a lower symmetry strains the crystal by up to 0.5% and shifts atoms by up to 0.05 Å, which is averaged out in the structure that is given. Before that averaging, Fe has 6 S at 2.55 to 2.66 Å.", "The band gap is indirect, from M to L. Both edges of the gap belong to the minority spin. The least direct gap within one spin lies at M.", "Without a U, the gap in r²SCAN of a compound with moments on an open d shell can be several times too narrow."]}, "run_times": {"relaxation_and_ground_state": ["The learned potential PET-OMat, first guess at the structure, which DFT may not use (23 atoms): 10 s on 4 vCPUs (Intel Xeon).", "r²SCAN single point, 2 runs (23 atoms, 24 k-points, spin-polarised): 1.7 min each on 4 vCPUs (AMD EPYC).", "r²SCAN single point, 5 runs (spin-polarised): from 35 s (23 atoms, 36 k-points, light settings) to 2.4 min (23 atoms, 200 k-points) on 16 vCPUs (AMD EPYC), summing to 7.1 min.", "r²SCAN relaxation, 2 runs (23 atoms, spin-polarised): 4.8 min (36 k-points, 7 steps) and 7.4 min (72 k-points, 9 steps) on 16 vCPUs (AMD EPYC).", "r²SCAN single point, 18 runs: from 19 s (23 atoms, 112 k-points, light settings) to 4.4 min (46 atoms, 48 k-points, spin-polarised) on 16 vCPUs (AMD EPYC), summing to 20 min.", "r²SCAN relaxation, 3 runs (spin-polarised): from 2.0 min (23 atoms, 45 k-points, 6 steps) to 3.1 min (23 atoms, 45 k-points, 7 steps) on 16 vCPUs (AMD EPYC), summing to 7.5 min.", "r²SCAN single point with band energies, 3 runs (23 atoms, spin-polarised): from 49 s (24 k-points, bands at 19 k-points) to 3.4 min (72 k-points, bands at 168 k-points) on 16 vCPUs (AMD EPYC), summing to 6.8 min.", "r²SCAN+SOC single point with band energies (23 atoms, 24 k-points, bands at 19 k-points): 8.6 min on 16 vCPUs (AMD EPYC).", "Together these used 17 vCPU-hours."]}}